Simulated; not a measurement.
{"what": "The passage of one Zn atom through monolayer 1H-MoS₂ with O in place of one S of the upper face.", "series": ["Metals through monolayer 1H-MoS₂ with O in place of one S of the upper face (the metal changes)", "Zn through openings in monolayer 1H-MoS₂ (the opening changes)", "Zn through sheets with O in place of one chalcogen of the upper face (the sheet changes)"], "method": "Plane-wave PAW DFT in our DFT code, with a smooth cutoff about 540 eV, Gaussian smearing of 0.01 eV, a dipole correction and a search for lower electronic states at each minimum and top. Structures, and every value that names no other method, are from r²SCAN+rVV10 on Γ alone, at its own lattice constant. The values of HSE06+rVV10, rev-vdW-DF2, RPBE are single points at those structures, and not their own minima or saddles. HSE06's rVV10 has our DFT code's own fitted damping. RPBE has no dispersion. Each value under energies includes the change that r²SCAN+rVV10 gave on a Γ-centred 3×3 k-mesh. The periodic cell is neutral, with one guest, and the sheet free-standing, with no substrate, metal film or field. Energies are static, with no zero-point or thermal terms, and with collinear spin and no spin–orbit coupling.", "search": "The learned potential PET-MAD-S 1.6 proposed the structures: it dropped the atom on up to ten spots of each face (or of one, where they're alike) and put it at 16 random places in the sheet, all within 2.4 Å of the defect's middle, and relaxed 14 ways through, of which 2 had their minima relaxed in DFT. The minima and tops given here were then relaxed in r²SCAN+rVV10, with every atom free and the cell fixed, the tops by a climbing elastic band. The atom was also dropped into the widest channel in r²SCAN+rVV10 itself. The path is the lowest over all those hops, which may be joined through copies by symmetry. Hops that looked far lower than the highest weren't climbed. No path was tried on which the atom stays behind in place of one of the sheet's, so a lower route may exist.", "lab_check": "The barriers are unchecked, as we found no measured one for a metal's passage through a known opening. Against related measurements, mostly on supported sheets or bulk crystals, r²SCAN+rVV10 missed two of our marks. Taking a top under the free atom's energy plus 0.3 eV as passable, it gave 4 of 5 reported outcomes (3 of them inferred with DFT's help), but not the only one that was blocked, Au at bilayer silica. For K on graphene it gave a binding 46% (0.46 eV) stronger, and a height just over 7% lower, than those on graphite, against marks of 25% and 7%. It met our marks on 6 bond lengths in graphene's holes (1.2% off on average; 4 are EXAFS fits of N-doped carbon powders) and on adatoms' sites and magnetism (5 of 6 right, but not Co's site).", "known_errors": "The search can miss a lower path or minimum. A second one, with other random starts and twice the effort, moved 5 of 58 random cases' barriers by over 0.1 eV: one down by 0.4 eV (53%), and four up by 8 to 14%. Another learned potential led DFT to a barrier over 0.1 eV lower in 2 of 27 (by 4 to 5%), and to such a deeper minimum in 1 of 28 (by 7% of its binding). Cells about twice as large moved 10 barriers by 0.05 eV on average (1.5% of their mean, but 45% of the smallest), and their binding energies by up to 7%, though the cases that depend most on the k-mesh weren't among them. In 4 cases VASP, on the same structures, differed by up to 0.02 eV in the barrier (at most 8%) and up to 0.13 eV in the binding energy (29% of that one).", "definitions": "A minimum counts if the guest has pulled none of the sheet's atoms from its place and lies within 3.2 Å of the defect's axis, or else only where no other was found. A landing is the lowest such one that an atom dropped from that side relaxed into, which can lie within the sheet, or at which the proposed paths stopped at over 2.1 Å from the middle on that side, if the way from there has the same top. A barrier is the path's top over that landing, so it leaves out the energy to get away again afterwards. The binding energy is the free atom's and the empty sheet's, less that of the deepest minimum that counts, which needn't lie on the path. A height is over the sheet's middle plane, as that lies about the atom. The solid metal is hcp Zn.", "empty_sheet": {"cell": "Mo27S53O1", "unstrained_lattice_constant_A": 3.172, "faces_are_alike": false, "widest_straight_channel_radius_to_the_nuclei_A": 1.78, "cell_moment_muB": {"r²SCAN+rVV10": 0.0, "HSE06+rVV10": 0.0, "rev-vdW-DF2": 0.0, "RPBE": 0.0}, "highest_filled_and_lowest_empty_level_from_the_upper_vacuum_eV": {"r²SCAN+rVV10": [-6.13, -4.46], "HSE06+rVV10": [-6.46, -4.34]}, "about": "This is the lowest form that was found from starts near the plain cut. One whose atoms have hopped to other sites could be lower.", "largest_move_as_the_opening_relaxed_A": 0.18}, "free_atom_moment_muB": {"r²SCAN+rVV10": 0.0, "HSE06+rVV10": 0.0, "rev-vdW-DF2": 0.0, "RPBE": 0.0}, "energies": {"barrier_from_above_eV": {"r²SCAN+rVV10": 5.2, "HSE06+rVV10": 4.89, "rev-vdW-DF2": 5.61, "RPBE": 5.83}, "barrier_from_below_eV": {"r²SCAN+rVV10": 4.99, "HSE06+rVV10": 4.74, "rev-vdW-DF2": 5.49, "RPBE": 5.9}, "binding_energy_eV": {"r²SCAN+rVV10": 0.4, "HSE06+rVV10": 0.35, "rev-vdW-DF2": 0.27, "RPBE": -0.23}, "top_over_the_free_atom_eV": {"r²SCAN+rVV10": 4.8, "HSE06+rVV10": 4.53, "rev-vdW-DF2": 5.34, "RPBE": 6.05}, "deepest_minimum_over_the_solid_metal_eV": {"r²SCAN+rVV10": 1.29}, "top_over_the_solid_metal_eV": {"r²SCAN+rVV10": 6.49}, "deepest_minimum_over_an_adatom_on_the_perfect_sheet_eV": {"r²SCAN+rVV10": -0.2, "HSE06+rVV10": -0.14, "rev-vdW-DF2": -0.12, "RPBE": 0.07}, "top_over_an_adatom_on_the_perfect_sheet_eV": {"r²SCAN+rVV10": 4.99, "HSE06+rVV10": 4.74, "rev-vdW-DF2": 5.49, "RPBE": 5.9}}, "agreement": {"barrier_from_above": "The 4 functionals span 0.94 eV (18% of r²SCAN+rVV10's value), and agree on the sign.", "binding_energy": "The 4 functionals span 0.63 eV (158% of r²SCAN+rVV10's value), and differ in sign.", "top_over_the_free_atom": "The 4 functionals span 1.52 eV (32% of r²SCAN+rVV10's value), and agree on the sign."}, "rates": {"about": "log₁₀ of the passages a second of an atom at the upper landing, by Arrhenius's law with an assumed, and not calculated, attempt frequency of 10¹³ per second. It leaves out getting away on the far side, and the atom's leaving by easier ways.", "at_100_C": {"r²SCAN+rVV10": -57.2, "HSE06+rVV10": -53.0, "rev-vdW-DF2": -62.8, "RPBE": -65.7, "spread_in_decades": 12.7}, "at_400_C": {"r²SCAN+rVV10": -25.9, "HSE06+rVV10": -23.6, "rev-vdW-DF2": -29.0, "RPBE": -30.6, "spread_in_decades": 7.0}}, "landing_from_above": {"height_A": 3.37, "nearest_neighbours_A": {"O": [2.28]}, "guest_hirshfeld_moment_muB": 0.0, "guest_bader_charge_e": 0.23, "largest_move_of_a_sheet_atom_A": 0.02, "cell_moment_muB": {"r²SCAN+rVV10": 0.0, "HSE06+rVV10": 0.0, "rev-vdW-DF2": 0.0, "RPBE": 0.0}, "highest_filled_and_lowest_empty_level_from_the_upper_vacuum_eV": {"r²SCAN+rVV10": [-5.62, -4.5], "HSE06+rVV10": [-5.72, -4.36]}}, "landing_from_below": {"height_A": -4.23, "nearest_neighbours_A": {"S": [3.2, 3.21, 3.29]}, "guest_hirshfeld_moment_muB": 0.0, "guest_bader_charge_e": 0.1, "largest_move_of_a_sheet_atom_A": 0.01, "cell_moment_muB": {"r²SCAN+rVV10": 0.0, "HSE06+rVV10": 0.0, "rev-vdW-DF2": 0.0, "RPBE": 0.0}, "highest_filled_and_lowest_empty_level_from_the_upper_vacuum_eV": {"r²SCAN+rVV10": [-5.85, -4.46], "HSE06+rVV10": [-6.01, -4.34]}}, "top_of_the_path": {"height_A": 0.65, "nearest_neighbours_A": {"O": [1.84], "S": [2.25], "Mo": [2.47, 2.5, 2.8]}, "guest_hirshfeld_moment_muB": 0.0, "guest_bader_charge_e": 0.78, "sheet_bonds_opened": ["Mo–O from 2.06 to 4.07 Å", "Mo–S from 2.41 to 3.54 Å"], "sheet_bonds_made": ["Mo–S from 4.07 to 2.56 Å", "Mo–S from 4.02 to 2.54 Å"], "largest_move_of_a_sheet_atom_A": 1.5, "cell_moment_muB": {"r²SCAN+rVV10": 0.0, "HSE06+rVV10": 0.0, "rev-vdW-DF2": 0.0, "RPBE": 0.0}, "highest_filled_and_lowest_empty_level_from_the_upper_vacuum_eV": {"r²SCAN+rVV10": [-5.43, -5.02], "HSE06+rVV10": [-5.66, -4.87]}, "energy_of_bending_the_sheet_alone_eV": 6.69}, "path": {"about": "From above to below, in r²SCAN+rVV10, without the finer mesh. Energies count from the landing from above, and the images' include the smearing's entropy.", "steps": [{"minimum_eV": 0.0, "height_A": 3.37, "nearest_neighbours_A": {"O": [2.28]}}, {"hop": "climbed", "top_eV": 5.17, "images_height_A": [3.37, 1.93, 0.65, -0.76, -2.11, -2.21, -3.42, -4.31, -4.3], "images_eV": [0.0, 1.99, 5.17, 5.09, 4.8, 3.48, 0.42, 0.23, 0.23], "images_cell_moment_muB": [0, 0, 0, 0, 0, 0, 0, 0, 0]}, {"minimum_eV": 0.23, "height_A": -4.3, "nearest_neighbours_A": {"S": [3.24, 3.24, 3.43]}}, {"hop": "not climbed, as it looked far lower than the highest"}, {"minimum_eV": 0.22, "height_A": -4.23, "nearest_neighbours_A": {"S": [3.2, 3.21, 3.29]}}], "crosses_this_far_from_the_axis_A": 1.2, "higher_paths_tops_eV": [5.2]}, "structures": {"about": "Cartesian positions in Å, from r²SCAN+rVV10, of the guest and of 24 of the sheet's atoms about its way.", "cell": [[14.276, 8.242, 0.0], [-14.276, 8.242, 0.0], [0.0, 0.0, 17.0]], "empty": ["Mo 3.16 -1.82 -0.02", "Mo 1.52 0.88 -0.08", "S 3.10 0.01 1.53", "S 3.17 0.01 -1.58", "Mo -1.52 0.88 -0.08", "O 0.00 0.00 1.00", "S 0.00 0.00 -1.73", "Mo -3.17 3.65 0.00", "S -1.55 2.68 1.53", "S -1.60 2.74 -1.58", "Mo 0.00 3.64 -0.02", "S 1.55 2.68 1.53", "S 1.60 2.74 -1.58", "S 0.00 5.46 1.56", "Mo 3.17 3.65 0.00", "Mo -3.16 -1.82 -0.02", "S -1.54 -2.68 1.53", "S -1.57 -2.75 -1.58", "Mo 0.00 -1.75 -0.08", "S 1.54 -2.68 1.53", "S 1.57 -2.75 -1.58", "Mo -4.74 0.92 0.00", "S -3.10 0.01 1.53", "S -3.17 0.01 -1.58"], "landing_from_above": ["Zn -0.01 0.01 3.29", "Mo 3.15 -1.82 -0.02", "Mo 1.53 0.88 -0.08", "S 3.09 0.01 1.53", "S 3.17 0.01 -1.58", "Mo -1.52 0.88 -0.08", "O 0.00 0.00 1.02", "S 0.00 0.00 -1.73", "Mo -3.17 3.65 0.00", "S -1.55 2.68 1.53", "S -1.60 2.74 -1.58", "Mo 0.00 3.64 -0.02", "S 1.55 2.68 1.53", "S 1.60 2.74 -1.58", "S 0.00 5.46 1.56", "Mo 3.17 3.65 0.00", "Mo -3.15 -1.82 -0.02", "S -1.54 -2.68 1.53", "S -1.58 -2.75 -1.58", "Mo 0.00 -1.76 -0.08", "S 1.54 -2.68 1.53", "S 1.58 -2.75 -1.58", "Mo -4.74 0.92 0.00", "S -3.10 0.01 1.53", "S -3.17 0.01 -1.58"], "landing_from_below": ["Zn -1.80 1.05 -4.29", "Mo 3.15 -1.82 -0.02", "Mo 1.52 0.88 -0.08", "S 3.09 0.01 1.53", "S 3.17 0.01 -1.58", "Mo -1.52 0.88 -0.09", "O 0.00 0.00 0.99", "S 0.01 0.00 -1.74", "Mo -3.17 3.65 0.00", "S -1.55 2.67 1.52", "S -1.59 2.75 -1.59", "Mo 0.00 3.64 -0.02", "S 1.55 2.68 1.53", "S 1.60 2.74 -1.58", "S 0.00 5.46 1.56", "Mo 3.17 3.65 0.00", "Mo -3.15 -1.82 -0.02", "S -1.54 -2.68 1.53", "S -1.57 -2.76 -1.58", "Mo 0.00 -1.75 -0.08", "S 1.54 -2.68 1.53", "S 1.57 -2.75 -1.58", "Mo -4.74 0.92 0.00", "S -3.09 0.01 1.52", "S -3.18 0.01 -1.59"], "top_of_the_path": ["Zn -0.58 1.11 0.71", "Mo 3.27 -1.86 -0.02", "Mo 1.81 0.81 0.02", "S 3.34 -0.08 1.59", "S 3.29 -0.04 -1.60", "Mo -2.88 1.52 -0.10", "O 0.51 -0.24 1.34", "S 0.06 0.06 -1.45", "Mo -3.09 4.00 -0.04", "S -1.61 2.89 1.60", "S -1.54 2.91 -1.58", "Mo 0.09 3.74 0.04", "S 1.65 2.69 1.59", "S 1.64 2.70 -1.50", "S 0.02 5.56 1.60", "Mo 3.20 3.63 0.04", "Mo -3.23 -1.86 -0.01", "S -1.54 -2.64 1.58", "S -1.51 -2.66 -1.50", "Mo 0.12 -1.80 0.07", "S 1.70 -2.76 1.58", "S 1.61 -2.72 -1.54", "Mo -5.14 0.62 -0.07", "S -3.43 -0.08 1.56", "S -3.44 -0.15 -1.66"]}, "run_times": ["relaxation with r²SCAN+rVV10 in our DFT code (3 atoms): 6 s on 8 vCPUs (AMD EPYC).", "starting structures, relaxed by the learned potential PET-MAD-S 1.6 (81 atoms): 47 s on 4 vCPUs (AMD EPYC).", "r²SCAN+rVV10 relaxations in our DFT code, with searches for lower electronic states, 15 runs (81 to 82 atoms): 110 to 612 s each on 16 vCPUs (AMD EPYC, Intel Xeon).", "a search for resting places and paths, by the learned potential PET-MAD-S 1.6 (82 atoms): 789 s on 8 vCPUs (AMD EPYC).", "r²SCAN+rVV10 climbing elastic band in our DFT code, with a search for lower electronic states at its top, 2 runs (82 atoms): 1,540 to 1,876 s each on 16 vCPUs (AMD EPYC, Intel Xeon).", "single points in our DFT code, with searches for lower electronic states, by r²SCAN+rVV10, rev-vdW-DF2, RPBE, 5 runs (1 to 82 atoms): 28 to 2,171 s each on 16 vCPUs (AMD EPYC, Intel Xeon).", "HSE06+rVV10 single point in our DFT code, started from r²SCAN+rVV10's, with searches for lower electronic states, 3 runs (82 atoms): 44 to 78 s each on one H100.", "single points in our DFT code, with searches for lower electronic states, by r²SCAN+rVV10 (81 atoms): 264 s on 16 vCPUs (Intel Xeon).", "HSE06+rVV10 single point in our DFT code, started from r²SCAN+rVV10's, with searches for lower electronic states, 2 runs (1 to 81 atoms): 15 to 45 s each on one H200.", "r²SCAN+rVV10 relaxation of the solid metal in our DFT code (2 atoms): 17 s on 8 vCPUs (AMD EPYC)."]}